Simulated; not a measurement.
{"formula": "PdAu", "space_group": "P2/m", "property": "plasma frequency and Fermi velocity", "method": {"name": "r²SCAN", "program": "The DFT code and BoltzTraP2 26.3.1", "known_error": "In our tests on 28 metals, its plasma frequencies missed the measured ones by 13% in the median and were mostly too high, most of all in the magnets Fe and FeSn, at 1.7 and 2.6 times the measured."}, "notes": ["BoltzTraP2 interpolated the bands from 4138 irreducible k-points. The sums over the Fermi surface are at 300 K, without spin–orbit coupling. The plasma frequency is Drude's, unscreened. All electrons are taken to have one mean free path λ, which isn't calculated. Correlations that make electrons heavier are left out."], "caution": "The crystal's structure or ground state is in some doubt; see the notes after the results.", "structure": {"cell": {"a": 4.879, "b": 2.83, "c": 7.26, "beta": 103.97}, "sites": [["Pd", "1a", 0, 0, 0], ["Pd", "2m", 0.2323, 0, 0.6673], ["Au", "1e", 0.5, 0.5, 0], ["Au", "2n", 0.2644, 0.5, 0.3332]], "relaxed_in": "r²SCAN", "starting_structure": "a calculated one from the Open Quantum Materials Database"}, "values": {"plasma_frequency_eV": 5.68, "rms_fermi_velocity_1e5_m_per_s": 5.73, "resistivity_times_mean_free_path_1e-16_ohm_m2": 10.9, "lowest_plasma_frequency_eV": 5.0, "highest_plasma_frequency_eV": 6.5, "resistivity_times_mean_free_path_along_best_axis_1e-16_ohm_m2": 7.27, "resistivity_times_mean_free_path_along_worst_axis_1e-16_ohm_m2": 15.6}, "ground_state": {"method": "r²SCAN", "program": "dft", "energy_above_hull_meV_per_atom": 24, "magnetic_order": "none"}, "notes_on_the_results": {"notes": ["The plasma frequency is 6.50 eV along b, 5.45 at 16° from the normal to the bc plane and 5.00 at 16° from c, with a root mean square of 5.68. On their own k-mesh, these sums have 0.61 states per eV and atom at the Fermi level.", "The resistivity times λ is 7.27 × 10⁻¹⁶ Ω m² along b, 13.4 at 13° from [101] and 15.6 at 10° from [10−1], with a harmonic mean of 10.9.", "The remaining notes are on the crystal's structure and ground state.", "The crystal lies 24 meV per atom above another structure of this formula, one from our own calculations in space group I4_1/amd."]}, "run_times": {"this_property": ["r²SCAN single point with band energies (6 atoms, 432 k-points, bands at 216 k-points): 27 s on 4 vCPUs (Intel Xeon).", "r²SCAN single point with band energies, 10 runs (6 atoms, 432 k-points): from 6 s (bands at 320 k-points) to 26 s (bands at 1,035 k-points) on 16 vCPUs, summing to 1.9 min.", "BoltzTraP2, band interpolation and Boltzmann transport, 3 runs (6 atoms, 11 bands): from 14 s (568 irreducible k-points) to 24 s (1,474 irreducible k-points) on 4 vCPUs (AMD EPYC), summing to 53 s.", "BoltzTraP2, band interpolation and Boltzmann transport (6 atoms, 11 bands, 4,138 irreducible k-points): 53 s on 32 vCPUs (AMD EPYC).", "Together these used 64 vCPU-minutes."]}}